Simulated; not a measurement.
{"formula": "Mg3Si2O5(OH)4", "space_group": "P31m", "property": "Seebeck coefficient against doping and temperature", "of": {"carriers": "electrons"}, "method": {"name": "Boltzmann equation at a constant relaxation time, on r²SCAN's bands with spin–orbit coupling and without rVV10", "program": "The DFT code and BoltzTraP2 26.3.1", "known_error": "In our only tests with gaps over 1 eV in r²SCAN, on three oxides and TiCoSb, whose gaps reach 2.2 eV, it fell short of all 14 measured coefficients, typically by a third."}, "notes": ["BoltzTraP2 interpolated the bands from 76 k-points that symmetry leaves distinct, and misses further points near the edges by about 1 meV.", "Each mass is that of one parabolic band with as many electrons and the same conductivity or Seebeck coefficient.", "The values without an axis are for grains of all orientations side by side.", "While one sign of carrier conducts, the coefficient depends on how the relaxation time changes with energy, and not on its length. The second set of values has scattering in proportion to the density of states, which in doped crystals missed measurements by more, nearly always falling short, and sometimes had the wrong sign.", "The highest power factor is sought among the dopings of 10¹⁷ to 10²¹ per cm³ that give the coefficient the carriers' own sign, and leave the Fermi level within 0.5 eV of the gap.", "Doping only moves the Fermi level in the static crystal's bands, which is crude at 10²¹ per cm³. Phonon drag and polarons are left out, and whether the crystal can be so doped or so heated isn't calculated.", "The remaining notes are on the crystal's structure and ground state.", "The gap in r²SCAN+rVV10 is typically 20 to 30% too narrow, by our tests."], "caution": "Some of these results are doubtful; see the notes after them.", "structure": {"cell": {"a": 5.302, "c": 7.216}, "sites": [["Mg", "3c", 0.3316, 0, 0], ["H", "1a", 0, 0, 0.2891], ["H", "3c", 0.6527, 0, 0.7329], ["Si", "2b", "1/3", "2/3", 0.3837], ["O", "1a", 0, 0, 0.1562], ["O", "2b", "1/3", "2/3", 0.1629], ["O", "3c", 0.5076, 0, 0.4675], ["O", "3c", 0.6656, 0, 0.8657]], "relaxed_in": "r²SCAN+rVV10", "starting_structure": "a measured one from the Crystallography Open Database"}, "values": {"net_doping_per_cm3": [1e+18, 1e+19, 1e+20, 1e+21], "seebeck_coefficient_microvolt_per_K": {"300 K": [-408, -217, -71, null], "600 K": [-498, -302, -128, null], "900 K": [-552, -355, -170, null]}, "seebeck_coefficient_with_scattering_by_density_of_states_microvolt_per_K": {"300 K": [-358, -173, -45, null], "600 K": [-448, -254, -89, null], "900 K": [-500, -304, -124, null]}, "seebeck_coefficient_by_axis_microvolt_per_K": {"a": {"300 K": [-408, -217, -71, null], "600 K": [-499, -303, -129, null], "900 K": [-554, -357, -173, null]}, "c": {"300 K": [-406, -216, -69, null], "600 K": [-496, -300, -124, null], "900 K": [-546, -349, -163, null]}}, "conductivity_over_relaxation_time_1e18_per_ohm_m_s": {"300 K": [0.054, 0.54, 5.2, null], "600 K": [0.052, 0.52, 5.0, null], "900 K": [0.051, 0.51, 4.9, null]}, "conductivity_over_relaxation_time_by_axis_1e18_per_ohm_m_s": {"a": {"300 K": [0.057, 0.57, 5.5, null], "600 K": [0.056, 0.56, 5.4, null], "900 K": [0.055, 0.54, 5.3, null]}, "c": {"300 K": [0.047, 0.47, 4.4, null], "600 K": [0.045, 0.45, 4.3, null], "900 K": [0.043, 0.43, 4.1, null]}}, "fermi_level_above_the_conduction_band_bottom_eV": {"300 K": [-0.06, 0.01, 0.15, null], "600 K": [-0.17, -0.04, 0.13, null], "900 K": [-0.3, -0.12, 0.1, null]}, "conductivity_mass_in_electron_masses": {"300 K": [0.52, 0.52, 0.55, null], "600 K": [0.54, 0.54, 0.56, null], "900 K": [0.56, 0.56, 0.57, null]}, "seebeck_mass_in_electron_masses": {"300 K": [0.51, 0.51, 0.52, null], "600 K": [0.52, 0.52, 0.53, null], "900 K": [0.52, 0.52, 0.53, null]}, "highest_power_factor_over_relaxation_time_1e10_W_per_m_K2_s": {"300 K": 3.0, "600 K": 8.2, "900 K": 15}, "doping_at_that_power_factor_per_cm3": {"300 K": 3e+19, "600 K": 9e+19, "900 K": 2e+20}, "seebeck_coefficient_at_that_power_factor_microvolt_per_K": {"300 K": -131, "600 K": -135, "900 K": -138}, "gap_of_these_bands_eV": 5.08}, "ground_state": {"method": "r²SCAN+rVV10", "program": "dft", "energy_above_hull_meV_per_atom": 0, "magnetic_order": "none"}, "notes_on_the_results": {"notes": ["The bands have a gap of 5.08 eV, against a gap of 5.09 eV without spin–orbit coupling. Without spin–orbit coupling the ground state has a narrower gap, of 4.98 eV, but these bands' own was kept.", "Within 0.3 eV of their bottom, the conduction bands have minima at Γ (one valley).", "A null Seebeck coefficient at one doping is where the Fermi level would lie over 0.5 eV beyond the gap, which wasn't calculated."]}, "run_times": {"this_property": ["r²SCAN single point, 2 runs (18 atoms): 8 s (81 k-points) and 13 s (245 k-points) on 4 vCPUs (AMD EPYC).", "r²SCAN single point with band energies, 2 runs (18 atoms, 81 k-points): 10 s (bands at 6 k-points) and 17 s (bands at 51 k-points) on 4 vCPUs (AMD EPYC).", "r²SCAN+SOC single point with band energies, 3 runs (18 atoms, 81 k-points): from 11 s (bands at 32 k-points) to 20 s (bands at 62 k-points) on 16 vCPUs (Intel Xeon), summing to 42 s.", "BoltzTraP2, band interpolation and Boltzmann transport (18 atoms, 14 bands, 76 irreducible k-points): 6 s on 4 vCPUs (Intel Xeon).", "BoltzTraP2, band interpolation and search for valleys (18 atoms, 14 bands, 76 irreducible k-points): 2 s on 4 vCPUs (Intel Xeon).", "Together these used 15 vCPU-minutes."]}}